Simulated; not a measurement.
{"formula": "Hf6AlSn", "space_group": "P4/mmm", "property": "plasma frequency and Fermi velocity", "method": {"name": "r²SCAN", "program": "The DFT code and BoltzTraP2 26.3.1", "known_error": "In our tests on 28 metals, its plasma frequencies missed the measured ones by 13% in the median and were mostly too high, most of all in the magnets Fe and FeSn, at 1.7 and 2.6 times the measured."}, "notes": ["BoltzTraP2 interpolated the bands from 792 irreducible k-points. The sums over the Fermi surface are at 300 K, without spin–orbit coupling. The plasma frequency is Drude's, unscreened. All electrons are taken to have one mean free path λ, which isn't calculated. Correlations that make electrons heavier are left out."], "structure": {"cell": {"a": 4.344, "c": 8.837}, "sites": [["Hf", "1a", 0, 0, 0], ["Hf", "1b", 0, 0, 0.5], ["Hf", "4i", 0, 0.5, 0.242], ["Al", "1c", 0.5, 0.5, 0], ["Sn", "1d", 0.5, 0.5, 0.5]], "relaxed_in": "r²SCAN", "starting_structure": "a calculated one from the Alexandria database"}, "values": {"plasma_frequency_eV": 2.99, "rms_fermi_velocity_1e5_m_per_s": 3.04, "resistivity_times_mean_free_path_1e-16_ohm_m2": 18.5, "lowest_plasma_frequency_eV": 2.54, "highest_plasma_frequency_eV": 3.19, "resistivity_times_mean_free_path_along_best_axis_1e-16_ohm_m2": 16.4, "resistivity_times_mean_free_path_along_worst_axis_1e-16_ohm_m2": 25.1}, "ground_state": {"method": "r²SCAN", "program": "dft", "energy_above_hull_meV_per_atom": 38, "magnetic_order": "none"}, "notes_on_the_results": {"notes": ["The plasma frequency is 3.19 eV in the ab plane and 2.54 along c, with a root mean square of 2.99. On their own k-mesh, these sums have 0.77 states per eV and atom at the Fermi level.", "The resistivity times λ is 16.4 × 10⁻¹⁶ Ω m² in the ab plane and 25.1 along c, with a harmonic mean of 18.5."]}, "run_times": {"this_property": ["r²SCAN single point with band energies, 2 runs (8 atoms, 294 k-points): 21 s (bands at 56 k-points) and 28 s (bands at 126 k-points) on 4 vCPUs (AMD EPYC).", "r²SCAN single point with band energies, 5 runs (8 atoms, 294 k-points): from 13 s (bands at 312 k-points) to 24 s (bands at 792 k-points) on 16 vCPUs (AMD EPYC), summing to 91 s.", "BoltzTraP2, band interpolation and Boltzmann transport, 4 runs (8 atoms, 7 bands): from 3 s (56 irreducible k-points) to 7 s (792 irreducible k-points) on 4 vCPUs (AMD EPYC), summing to 18 s.", "Together these used 29 vCPU-minutes."]}}